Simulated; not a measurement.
{"formula": "BaPtSb", "space_group": "P-6m2", "property": "optical response and colour of a metal", "method": {"name": "r²SCAN+rVV10", "program": "dft", "known_error": "In our tests on 21 metals, its reflectance near 633 nm missed the measured one by 4 percentage points in the median, but by 19 to 28 in copper, TiN and AuAl₂, and in an earlier test by 38 in VN."}, "notes": ["The spectrum is that of independent particles, without local fields or spin–orbit coupling. The free electrons' damping isn't calculated, but taken as 0.1 eV. The transitions between bands are smeared by 0.1 eV, and their lifetimes, which would smooth peaks and dips, are left out.", "The lowest plasmon is taken as the first energy at which ε₁ rises through zero with an ε₂ under 2, or under 5 if that zero is sharp. The strongest peak of energy loss can lie far higher."], "caution": "The crystal's structure or ground state is in some doubt; see the notes after the results.", "structure": {"cell": {"a": 4.554, "c": 4.896}, "sites": [["Ba", "1a", 0, 0, 0], ["Pt", "1d", "1/3", "2/3", 0.5], ["Sb", "1f", "2/3", "1/3", 0.5]], "relaxed_in": "r²SCAN+rVV10", "starting_structure": "a calculated one from the Materials Project"}, "values": {"unscreened_plasma_energy_of_free_electrons_eV": 4.31, "least_unscreened_plasma_energy_over_polarisations_eV": 1.66, "polarisation_of_plasmon_and_onset": "across c", "lowest_plasmon_eV": 2.95, "interband_onset_eV": 0.4, "width_of_clear_window_above_plasmon_eV": 0.0, "reflectance_percent": {"450 nm": 39, "550 nm": 53, "633 nm": 53, "650 nm": 55}, "permittivity_at_633_nm": {"ε1": -3.4, "ε2": 8.0}, "dip_in_reflectance": {"wavelength_nm": 400, "reflectance_percent": 17}, "interband_ε2": {"0.5 eV": 1.2, "0.75 eV": 2.0, "1 eV": 4.4, "1.25 eV": 24, "1.5 eV": 17, "2 eV": 7.5, "3 eV": 3.0, "5 eV": 6.5}, "plasmonic_quality_−ε1/ε2_at_633_nm": 0.43, "colour_CIELAB": {"L*": 76, "a*": -3, "b*": 15, "C*": 15}, "sunlight_absorbed_by_an_opaque_piece_percent": 51, "daylight_through_a_10_nm_film_percent": 45, "width_of_hyperbolic_range_eV": 0.32, "absorption_of_a_small_sphere_in_water_um2_per_um3": {"400 to 700 nm": 29, "700 to 1350 nm": 4.7}, "mean_interband_ε2_from_800_to_2500_nm": 10}, "ground_state": {"method": "r²SCAN+rVV10", "program": "dft", "energy_above_hull_meV_per_atom": 0, "magnetic_order": "none"}, "notes_on_the_results": {"notes": ["A reflectance is a flat surface's at normal incidence, and the colour is that of its mirror reflection in daylight. They and ε are means over polarisations. The film is free-standing, and the sunlight is AM1.5G. The sphere is far smaller than the wavelength, and a value for a range is a mean over photon energy. The dip is the lowest clear local minimum from 390 to 750 nm, and its place is only rough.", "The crystal is so anisotropic that the film is calculated from the whole tensor of ε, and not from its mean. The film's value is the daylight that passes through flat grains which are much wider than the wavelength, averaged over all their orientations, for unpolarised light that falls face on. A single crystal 10 nm thick would pass 39 to 52%, depending on its orientation. A film whose grains are far smaller than its thickness would pass 46%, by Bruggeman's effective medium. We haven't tested either model of the grains against a measured film, and grains of a size between them can give a value outside both.", "The free electrons' plasma energy is 4.31 eV (5.2 across c and 1.7 along c). The plasmon is given for light polarised across c, where the crystal conducts best. That polarisation's ε₁ first rises through zero at 0.96 eV, but with an ε₂ of 7.2 that is too damped to count as a plasmon. The lowest zero that is sharp, or has little loss, is the plasmon at 2.95 eV. By axis, the lowest plasmons are: 2.95 eV (a zero at 0.96 eV is too damped) across c and none under 8 eV (a zero at 0.51 eV is too damped) along c.", "Up to 8 eV, the mean ε₂ of the transitions between bands has local peaks of 24 at 1.3 eV and 7.7 at 3.8 eV. For light polarised across c, the ε₂ of the transitions between bands first reaches 1 at 0.40 eV. It is over 1 at the plasmon, so no clear window, in which it would stay under 1, opens there.", "At 633 nm, by axis, ε is −9.0 + 9.7i across c and 7.8 + 4.5i along c. Depending on the polarisation, it reflects 66% across c and 27% along c, a contrast of 39 points.", "Between 0.5 and 5 eV, a small sphere of it in water absorbs with its most prominent peak at 2.76 eV, where its cross-section for each volume is 51 μm² per μm³ and ε is −1.8 + 3.5i for the polarisation that absorbs most. The sphere's plasmon needs ε₁ near −3.5 and a small ε₂.", "From 0.58 eV to 0.90 eV the crystal is hyperbolic: ε₁ is negative for one polarisation and positive for another, and in both larger in size than ε₂. The loss matters least at 0.71 eV, where ε is −30 + 9.8i across c and 4.6 + 1.4i along c. Its lower end is set by the positive ε₁, where ε is 1.8 + 2.1i along c. Its upper end is set by the negative ε₁, where ε is −5.6 + 6.7i across c.", "The remaining notes are on the crystal's structure and ground state.", "Only estimates put some other structures of this formula higher, so one may still be lower. They rest partly on a stored DFT result in the DFT code's r²SCAN, shifted by a fit to the scale of the DFT code's r²SCAN+rVV10, and partly on a structure that a learned potential relaxed, and DFT didn't."]}, "run_times": {"this_property": ["r²SCAN+rVV10 single point with independent-particle optics (3 atoms, 900 k-points, 35 empty bands): 5.3 min on 4 vCPUs (Intel Xeon)."]}}